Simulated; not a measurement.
{"property": "core-level binding energies and their shifts (XPS)", "surface": "bare Co(0001)", "species": "iPrOH (isopropanol), adsorbed whole. Its O is bonded to 1 Co of the surface.", "structure_from": "r²SCAN+rVV10 in our DFT code relaxed it, after a search with a learned potential. It's the lowest structure found in which the adsorbate stays whole, and its reactions, which may lead lower, weren't searched for. In that functional it lies at -0.84 eV from the clean slab and the free adsorbate.", "series": ["Core levels after adsorption of water and the alcohols, ROH, on bare Co(0001), changing the group R", "Core levels after adsorption of iPrOH on the close-packed faces of bare metals, changing the metal", "Core levels after adsorption of iPrOH on the metals, nitrides and oxides that meet in selective deposition, changing the surface"], "slab": "The slab was cut from the bulk crystal, with 4 atomic layers. The lowest 2 are held at the bulk's places. Here its cell has 64 Co, 3 C, O and 8 H in all, on 0.84 nm², which makes 1.19 of the added species per nm².", "definition": "A binding energy is the energy that takes one electron out of that atom's core shell, with the other electrons relaxed and the nuclei held, as in the main line of an X-ray photoelectron spectrum (XPS). It counts from the Fermi level. For a shift from a gas, the clean face's work function is added. A shift is this line less the other, so that a positive one is a higher binding energy. Its initial-state part is the change in the depth of the shell's Kohn–Sham level without a hole, and its final-state part is the rest, which is negative where the hole is better screened. Satellites, multiplets and vibrations are left out.", "method": "Plane-wave PAW DFT in VASP 6.6.1, in r²SCAN, RPBE and PBEsol, all on that one structure, with a cutoff of 450 eV, real-space projectors, Gaussian smearing of 0.15 eV, a shifted 3×3 mesh, and the Coulomb kernel cut off across the vacuum. The PAW files are Co, C, O and H. Each energy is the difference of two self-consistent total energies, with and without the hole (ΔSCF). The hole is spherical and has no spin, and the rest of the core is frozen. The runs are spin-polarised, with a free moment. The electron goes to the Fermi level. Our own classical correction, for a charge and its mirror image with the calculated dipole, takes out the repulsion of the hole's periodic images. Charges are Bader's, from critic2, and count the hole's own. They're only a rough guide to a shift, since a hole makes its atom's basin swell, and the border between two atoms of one element moves easily. So a species' gain of Bader electrons overstates what the hole draws from the slab, most of all where its atom is bonded to the surface. A bond here is a distance within about 0.4 Å of the sum of two covalent radii.", "scale": "The calculation gives only differences, so each functional is made to match one measured line of each element, which no shift depends on: O 1s at 539.9 eV in H2O gas (as given by Ozaki et al., 2016); C 1s at 290.84 eV in CH4 gas (as given by Wang and Chong, 2025); Co 2p3/2 at 778.06 eV from the Fermi level in CoTe₂ (as given by Shelke et al., 2025).", "known_errors": "Our lab check was on faces of metals, clean and with atoms or small molecules. r²SCAN missed 19 measured shifts of the substrate's own top atoms by 0.07 eV on average, or 20% of their mean size (RPBE by 0.06 eV and PBEsol by 0.06 eV), and by 0.1 at most, and had the right sign in 15 of the 15 of 0.2 eV or more. It missed 34 binding energies by 0.20 eV on average, or 0.05% (RPBE by 0.26 eV and PBEsol by 0.27 eV), and by 0.7 at most. In a change of those from one species or surface to another it missed by 0.29 eV, or 23% of the changes' mean size. That met our own marks. The scale of Co is set in a metallic crystal, and carries over to other materials less well. On such scales r²SCAN's binding energies of gases were off from measurements by -0.1 to +0.1 eV for Sn, -1.2 to -0.3 eV for Ti, -1.1 to -0.3 eV for Cr, +0.3 to +0.4 eV for Fe and +0.2 to +0.9 eV for Co (at most 0.3%), and no other element was tested. A distance between such a line and another element's has that error too, and shifts between like compounds should be surer. On the molecules by which we chose the PAW files, r²SCAN's shifts differed on average from those of all-electron PySCF, whose whole core relaxes, by 0.03 eV for O (2%; 8 molecules; 0.05 eV in the final-state part alone), 0.05 eV for C (1%; 10 molecules; 0.03 eV in the final-state part alone) and 0.04 eV for Co (5%; 2 molecules; 0.17 eV in the final-state part alone). In tests on Al, Cu or Ru, a line moved by 0.02 eV on average and 0.07 at most with the holes twice as far apart, at the same coverage (6 holes, in PBEsol); by 0.01 eV on average and 0.02 at most with a finer k-mesh (6 holes, in PBEsol); by 0.04 eV on average and 0.14 at most with a cutoff of 600 eV and exact projectors (6 holes, in r²SCAN). At the top of a tall species the holes' distance moved one by 0.11 eV. No thicker slab of a metal was tested. No shift of a surface species from a free molecule was checked against measurements, and such a one also has the error of the face's vacuum level. The lines are for this coverage, and include the field of the species in the other cells. In three PBEsol tests outside metals, a quarter of the coverage moved a line by 0.14 to 0.37 eV, or 14 to 27% of the species' change to the vacuum level. A line also depends on its structure: bonds 0.02 Å shorter moved one molecule's Hf 4f by 0.22 eV.", "substrate": {"about": "Its own lines are of a hole in a supercell of 36 atoms of the bulk crystal, at the slab's calculated lattice. The scales' crystals have lattices of their own, so even a pure metal's line can differ a little from the one that sets its scale.", "binding_energy_eV": {"Co 2p3/2": {"r²SCAN": 778.42, "RPBE": 778.29, "PBEsol": 778.35}}, "clean_face's_work_function_eV": {"r²SCAN": 5.01, "RPBE": 4.78, "PBEsol": 5.1}, "work_function_with_the_species_in_r²SCAN_eV": 3.89}, "lines": [{"line": "O 1s", "atom": "O1", "which_is": "O in iPrOH, bonded to H and C, and to Co of the surface", "atoms_like_it_with_itself": 1, "bond_lengths_ang": {"H": [0.97], "C": [1.46], "surface Co": [2.14]}, "height_over_the_clean_face's_outermost_heavy_atom_ang": 2.3, "doubt": "With a hole in every cell the work function is under 2 eV, so the species probably draws too many electrons. In one such test, putting the holes twice as far apart cut those by 30%, and the line by 0.11 eV.", "binding_energy_eV": {"r²SCAN": 532.55, "RPBE": 532.75, "PBEsol": 532.74}, "shifts": [{"from": "free iPrOH's O bonded to H and C", "eV": {"r²SCAN": -0.93, "RPBE": -0.92, "PBEsol": -0.72}, "initial-state_part_in_r²SCAN_eV": 2.28, "final-state_part_in_r²SCAN_eV": -3.21}], "in_r²SCAN": {"bader_charge_without_and_with_the_hole_e": [-1.18, -0.83], "species'_gain_of_bader_electrons_with_the_hole": 0.39, "correction_for_the_hole's_images_already_included_eV": -0.18}}, {"line": "C 1s", "atom": "C2", "which_is": "C in iPrOH, bonded to H, O and 2 C", "atoms_like_it_with_itself": 1, "bond_lengths_ang": {"H": [1.1], "O": [1.46], "C": [1.51, 1.51]}, "height_over_the_clean_face's_outermost_heavy_atom_ang": 3.1, "binding_energy_eV": {"r²SCAN": 286.37, "RPBE": 286.35, "PBEsol": 286.31}, "shifts": [{"from": "free iPrOH's C bonded to H, O and 2 C", "eV": {"r²SCAN": -0.87, "RPBE": -1.03, "PBEsol": -0.9}, "initial-state_part_in_r²SCAN_eV": 1.49, "final-state_part_in_r²SCAN_eV": -2.36}], "in_r²SCAN": {"bader_charge_without_and_with_the_hole_e": [0.44, -0.63], "species'_gain_of_bader_electrons_with_the_hole": 0.39, "correction_for_the_hole's_images_already_included_eV": -0.12}}, {"line": "C 1s", "atom": "C3", "which_is": "C in iPrOH, bonded to 3 H and C", "atoms_like_it_with_itself": 2, "bond_lengths_ang": {"H": [1.09, 1.09, 1.1], "C": [1.51]}, "height_over_the_clean_face's_outermost_heavy_atom_ang": 3.5, "doubt": "With a hole in every cell the work function is under 2 eV, so the species probably draws too many electrons. In one such test, putting the holes twice as far apart cut those by 30%, and the line by 0.11 eV.", "binding_energy_eV": {"r²SCAN": 284.8, "RPBE": 284.88, "PBEsol": 284.73}, "shifts": [{"from": "free iPrOH's C bonded to 3 H and C", "eV": {"r²SCAN": -0.74, "RPBE": -0.87, "PBEsol": -0.76}, "initial-state_part_in_r²SCAN_eV": 1.27, "final-state_part_in_r²SCAN_eV": -2.01}], "in_r²SCAN": {"bader_charge_without_and_with_the_hole_e": [-0.02, -1.12], "species'_gain_of_bader_electrons_with_the_hole": 0.31, "range_of_the_like_atoms'_initial-state_shifts_from_this_one_eV": [0.0, 0.27], "correction_for_the_hole's_images_already_included_eV": -0.2}}, {"line": "Co 2p3/2", "atom": "Co4", "which_is": "surface Co bonded to 9 Co, and to O of the species", "atoms_like_it_with_itself": 1, "bond_lengths_ang": {"Co": "2.48 to 2.50", "species O": [2.14]}, "height_over_the_clean_face's_outermost_heavy_atom_ang": 0.2, "doubt": "The atom has a moment, so its measured line is split by the hole's spin, and this is only about the mean of those parts.", "binding_energy_eV": {"r²SCAN": 778.31, "RPBE": 778.15, "PBEsol": 778.21}, "shifts": [{"from": "the substrate's own line", "eV": {"r²SCAN": -0.1, "RPBE": -0.15, "PBEsol": -0.14}, "initial-state_part_in_r²SCAN_eV": -0.17, "final-state_part_in_r²SCAN_eV": 0.07}], "in_r²SCAN": {"bader_charge_without_and_with_the_hole_e": [0.17, 0.05], "moment_without_and_with_the_hole_muB": [1.88, 0.58], "correction_for_the_hole's_images_already_included_eV": 0.0}}], "agreement_of_the_functionals": {"shifts_whose_sign_they_agree_on": 4, "shifts_whose_sign_they_disagree_on": 0, "their_mean_span": "0.13 eV, or 20% of the shifts' mean size"}, "clean_face's_top_atoms'_binding_energies_in_r²SCAN_eV": ["Co bonded to 9 Co, 0.0 Å deep: 778.28", "Co bonded to 12 Co, 1.9 Å deep: 778.47"], "structure": {"about": "In Å, with z along the outward normal. The atoms with lines are numbered, and the rest of the species and the slab's nearest atoms follow.", "cell_ang": [[9.853, 0.0, 0.0], [-4.927, 8.533, 0.0], [0.0, 0.0, 21.0]], "atoms": ["O1 0.00 0.00 0.00", "C2 -0.86 -0.90 0.76", "C3 -2.07 -0.11 1.17", "Co4 -0.13 0.12 -2.13", "C -0.08 -1.48 1.92", "H -1.80 0.70 1.86", "H -2.56 0.34 0.30", "H -2.80 -0.76 1.66", "H -1.16 -1.72 0.09", "H 0.78 -2.04 1.56", "H 0.27 -0.68 2.59", "H -0.71 -2.16 2.49", "H 0.92 -0.30 0.09", "Co -1.37 -2.03 -2.31", "Co -0.14 -1.27 -4.19", "Co -1.36 2.27 -2.30", "Co 1.11 2.27 -2.30", "Co 1.08 0.83 -4.19", "Co 1.12 -2.02 -2.32", "Co 2.36 0.13 -2.32", "Co -2.61 0.13 -2.31", "Co -1.35 0.83 -4.19", "Co -3.82 2.26 -2.29", "Co 2.33 -1.29 -4.23", "Co -0.13 2.98 -4.22", "Co -2.60 -1.29 -4.22", "Co -0.13 -4.14 -2.29", "Co -3.83 -2.01 -2.29"]}, "run_times": ["the ground state of a slab in VASP, in PBEsol and then RPBE and then r²SCAN (76 atoms): 4,598 s on 16 vCPUs (Intel Xeon).", "a core hole of a slab in VASP, in PBEsol and then RPBE and then r²SCAN, 4 runs (76 atoms): 3,573 to 6,478 s each on 16 vCPUs (AMD EPYC, Intel Xeon)."]}